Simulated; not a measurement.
{"formula": "RbTlPuCl6", "space_group": "Cc", "property": "magnetic ground state among collinear orders", "method": {"name": "r²SCAN+U (U = 1 eV on Pu)", "program": "dft", "known_error": "Our tests don't give its error for the magnetic order of a compound of Np or Pu, and it can choose the wrong order, or give one to a crystal that really has none."}, "notes": ["The moments are spins alone, and a site's is that within a sphere whose radius is about 0.4 of its atom's shortest bond.", "The values with spin–orbit coupling rest on a further run, with no atom moved and the spins started along c. All the others leave it out. A small change in an actinide's spin doesn't show that the coupling matters little.", "The moments on plutonium are the spins alone, without the orbital moment, which opposes the spin and is usually as large or larger. The real moments on plutonium, and their order, may be quite different, or they may vanish."], "caution": "Some of these results are doubtful; see the notes after them.", "structure": {"cell": {"a": 7.368, "b": 13.053, "c": 11.57, "beta": 90.01}, "sites": [["Rb", "4a", 0, 0.1695, 0], ["Tl", "4a", 0.0064, 0.4922, 0.7263], ["Pu", "4a", 0.0038, 0.1619, 0.612], ["Cl", "4a", 0.0601, 0.0014, 0.2357], ["Cl", "4a", 0.2125, 0.2706, 0.7466], ["Cl", "4a", 0.2332, 0.285, 0.2436], ["Cl", "4a", 0.2759, 0.448, 0.9924], ["Cl", "4a", 0.2865, 0.1023, 0.4943], ["Cl", "4a", 0.4544, 0.1651, 0.0031]], "relaxed_in": "r²SCAN+U (U = 1 eV on Pu)", "starting_structure": "a calculated one from the Alexandria database"}, "values": {"magnetic_order": "ferromagnetic", "kind_of_order_is_decided_in_this_method": false, "net_moment_μB_per_formula_unit": 4.0, "magnetisation_T": 0.17, "site_moments_μB": {"Pu": 3.86}, "with_spin_orbit": {"sizes_of_spin_moments_μB": {"Pu": 3.68}, "net_spin_moment_μB_per_formula_unit": 3.86}, "without_it_on_the_same_k_points": {"sizes_of_spin_moments_μB": {"Pu": 3.86}, "net_spin_moment_μB_per_formula_unit": 4.0}, "list_of_orders": [{"order": "parallel spins", "energy_meV_per_magnetic_atom": 0}, {"order": "spins opposed in half of the Pu–Pu pairs at 7.16 Å, half at 7.23 Å and none at 7.37 Å", "energy_meV_per_magnetic_atom": 0.1}, {"order": "spins opposed in none of the Pu–Pu pairs at 7.16 Å, half at 7.23 Å and all at 7.37 Å", "energy_meV_per_magnetic_atom": 0.1}, {"order": "spins opposed in half of the Pu–Pu pairs at 7.16 Å, half at 7.23 Å and all at 7.37 Å", "energy_meV_per_magnetic_atom": 0.1}, {"order": "spins opposed in all of the Pu–Pu pairs at 7.16 Å, half at 7.23 Å and all at 7.37 Å", "energy_meV_per_magnetic_atom": 0.1}]}, "ground_state": {"method": "r²SCAN+U", "program": "dft", "energy_above_hull_meV_per_atom": 2}, "notes_on_the_results": {"notes": ["By their coarse meshes of k-points, the list's energies can be several meV off.", "The crystal's relaxation moved far from the starting structure.", "The crystal's relaxation began in space group P-31c with 18 atoms in the primitive cell, and didn't keep that symmetry.", "The magnetic order is undecided, since the lowest states are too close to rank with confidence. One of them has opposed spins and no net moment, and the values are for another. The spins lie 7.2 Å or more apart and hardly couple, so they would be paramagnetic at all but the lowest temperatures.", "This is the lowest state found from 13 collinear starts. The list's distances and energies, per Pu, are from rougher runs with fewer k-points, on the structure relaxed from parallel spins. In the rougher runs, an opposed order at +0.2 meV per Pu has a gap in r²SCAN+U that is 0.05 eV wider than parallel spins'. The list leaves out further states, from +0.2 up.", "The electrons with a U may settle in several states, and this is the lowest that a search found in this cell. The orbitals with a U have less symmetry than the starting structure, and the atoms were free to follow. An order of f orbitals can distort a crystal far more here than it really does."]}}